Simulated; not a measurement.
{"formula": "ZrNi2P2", "space_group": "P-3m1", "property": "magnetic ground state among collinear orders", "method": {"name": "r²SCAN", "program": "dft", "known_error": "On metals of V to Ni other than oxides and halides in our tests, it told rightly whether a magnet has a net moment or is an antiferromagnet in 82 of 96, made strong magnets' net moments 14% too large on average, and gave moments to 13 of 22 that have no magnetic order. Its competing phases and elements may have used any of our builds. Put on one zero, their energies agreed within 0.13 meV per atom in nine of ten, but about one magnetic run in fifty ended in another state."}, "notes": ["The moments are spins alone, and a site's is that within a sphere whose radius is about 0.4 of its atom's shortest bond.", "Plain r²SCAN's moments in the antiferromagnetic metals that we tested were about right where the measured ones are large, but 1 to 2 μB too high where those are about 2 μB or less. Plain r²SCAN also gives moments, small or large, to many metals that have no magnetic order."], "caution": "Some of these results are doubtful; see the notes after them.", "values": {"magnetic_order": "antiferromagnetic", "kind_of_order_is_decided_in_this_method": true, "net_moment_μB_per_formula_unit": 0.0, "site_moments_μB": {"Ni": [0.22, -0.22]}, "list_of_orders": [{"order": "the ground state's order (spins opposed in all of the Ni–Ni pairs at 4.91 Å)", "energy_meV_per_magnetic_atom": -4.2}, {"order": "no moments", "energy_meV_per_magnetic_atom": 0}]}, "structure": {"cell": {"a": 3.69, "c": 6.066}, "sites": [["Zr", "1a", 0, 0, 0], ["Ni", "2d", "1/3", "2/3", 0.3651], ["P", "2d", "1/3", "2/3", 0.7334]], "relaxed_in": "r²SCAN", "starting_structure": "a calculated one from the Alexandria database"}, "ground_state": {"method": "r²SCAN", "program": "dft", "energy_above_hull_meV_per_atom": 9}, "notes_on_the_results": {"notes": ["By their coarse meshes of k-points, the list's energies can be several meV off.", "Spins are parallel out to 4.56 Å, and opposed in all of the Ni–Ni pairs at 4.91 Å and in none at 5.87 Å. The spins form (001) layers 1.6 to 4.4 Å apart, two up and two down. Only some starts reach its moments, and DFT often gives such a metal moments that the real one lacks, so this one's may not be real.", "This is the lowest state found from ten collinear starts. The list's distances and energies, per Ni, are from rougher runs with fewer k-points, on the structure relaxed from parallel spins. With the full k-points, and relaxed only where that promised a gain, this state lies 5.0 meV per Ni below the state without moments. Relaxing this order promised next to no gain, so its structure is the one to which the parallel start relaxed."]}}